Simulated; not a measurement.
{"formula": "Ti5B2Te", "space_group": "I4/mcm", "property": "relaxed structure and formation energy", "method": {"name": "r²SCAN", "program": "dft", "known_error": "On alloys and other crystals with few anions or none in our tests, it missed measured formation enthalpies by 0.05 eV per atom and volumes by 1.5% on average. Its competing phases and elements may have used any of our builds. Put on one zero, their energies agreed within 0.13 meV per atom in nine of ten, but about one magnetic run in fifty ended in another state."}, "notes": ["A learned potential took the relaxation's first steps, and DFT finished it. No distortion of lower symmetry was looked for, except any that an order of spins or orbitals brings, so the crystal may be unstable against one.", "The values with spin–orbit coupling rest on a further run, with no atom moved and the spins started along c. All the others leave it out.", "The hull is built from a list of measured and predicted phases of these elements, in the same method. Most of those were relaxed by a learned potential and then loosely by DFT, which in a few left the potential's cell as it was.", "In our tests the cohesive energies of 22 transition metals missed by 0.4 eV per atom on average, and a compound carries its elements' errors in proportion.", "The states at the Fermi level are averaged over about 0.1 eV.", "A label such as Ti1 counts that element's sites, in the structure's order.", "Our list of phases has no other structure of this formula, so none was compared."], "caution": "Some of these results are doubtful; see the notes after them.", "structure": {"cell": {"a": 6.195, "c": 11.994}, "sites": [["Ti", "4c", 0, 0, 0], ["Ti", "16l", 0.1712, 0.6712, 0.1247], ["B", "8h", 0.388, 0.888, 0], ["Te", "4a", 0, 0, 0.25]], "relaxed_in": "r²SCAN", "before_relaxation": {"source": "a calculated one from the Alexandria database", "space_group": "I4/mcm", "cell": {"a": 6.211, "c": 12.05}, "sites": [["Ti", "4c", 0, 0, 0], ["Ti", "16l", 0.1715, 0.6715, 0.1243], ["B", "8h", 0.3889, 0.8889, 0], ["Te", "4a", 0, 0, 0.25]]}}, "values": {"formation_energy_eV_per_atom": -0.621, "energy_above_hull_meV_per_atom": 47, "cohesive_energy_eV_per_atom": 5.38, "band_gap_eV": 0.0, "states_at_fermi_level_per_eV_per_atom": 0.93, "unenhanced_sommerfeld_coefficient_mJ_per_K2_per_mol_of_atoms": 2.18, "density_g_per_cm3": 5.61, "volume_Å3_per_atom": 14.39, "magnetic_order": "ferromagnetic", "kind_of_order_is_decided_in_this_method": false, "net_moment_μB_per_formula_unit": 0.61, "formation_energy_with_spin_orbit_eV_per_atom": -0.617, "band_gap_with_spin_orbit_eV": 0.0, "dimensions_of_bonding": 3, "is_polar": false, "nearest_neighbours_Å": {"B–B": 1.96, "Ti–B": 2.33, "Ti–Te": 2.74}, "neighbours": {"Ti1": "4 B at 2.50 Å, 8 Ti at 2.74 Å and 2 Te at 3.00 Å [TiB₄Te₂ octahedron]", "Ti2": "3 B (2 at 2.33 and 1 at 2.42 Å), 9 Ti at 2.74 to 3.31 Å and 2 Te at 2.74 Å", "B": "1 B at 1.96 Å and 8 Ti (4 at 2.33, 2 at 2.42 and 2 at 2.50 Å)", "Te": "10 Ti (8 at 2.74 and 2 at 3.00 Å)"}, "lowest_mixture_of_other_formulas": [{"formula": "TiB", "space_group": "Pnma", "share_of_atoms": 0.5, "formation_energy_eV_per_atom": -0.893, "structure_is_from": "the Materials Project"}, {"formula": "Ti5Te4", "space_group": "I4/m", "share_of_atoms": 0.281, "formation_energy_eV_per_atom": -0.788, "structure_is_from": "the Materials Project"}, {"formula": "Ti", "share_of_atoms": 0.219}], "energy_above_that_mixture_meV_per_atom": 47}, "notes_on_the_results": {"notes": ["Another state ties with parallel spins, which are shown by convention.", "The formation energy is relative to ω-Ti (lower in r²SCAN than its usual form), α-rhombohedral B and trigonal Te.", "The magnetic order is undecided, since the lowest states are too close to rank with confidence. DFT often gives a metal weak moments that the real one lacks, so this one's may not be real.", "Its states at the Fermi level have no value with spin–orbit coupling, since the ground state and the further runs with it and without it don't all have the same net moment, which may or may not be the coupling's doing."]}, "run_times": {"relaxation_and_ground_state": ["The learned potential PET-MAD, first guess at the structure, which DFT may not use (16 atoms): 12 s on 4 vCPUs (Intel Xeon).", "r²SCAN single point, 4 runs (16 atoms): from 12 s (200 k-points, light settings) to 25 s (200 k-points, spin-polarised, light settings) on 4 vCPUs, summing to 75 s.", "r²SCAN single point, 9 runs (spin-polarised): from 12 s (16 atoms, 200 k-points, light settings) to 2.5 min (32 atoms, 128 k-points, light settings) on 16 vCPUs (AMD EPYC), summing to 7.0 min.", "r²SCAN relaxation, 4 runs: from 10 s (16 atoms, 200 k-points, 4 steps) to 2.5 min (32 atoms, 216 k-points, spin-polarised, 6 steps) on 16 vCPUs (AMD EPYC), summing to 3.2 min.", "r²SCAN single point with band energies (16 atoms, 432 k-points, bands at 112 k-points, spin-polarised): 35 s on 16 vCPUs (AMD EPYC).", "r²SCAN single point with density of states (16 atoms, 75 k-points, 600-point k-mesh for the density of states, spin-polarised): 12 s on 16 vCPUs (AMD EPYC).", "r²SCAN+SOC single point with density of states (16 atoms, 75 k-points, 600-point k-mesh for the density of states): 35 s on 16 vCPUs (AMD EPYC).", "Together these used 3.2 vCPU-hours."]}}